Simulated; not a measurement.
{"formula": "V12AlSn2Sb", "space_group": "Pmmm", "property": "a calculation that gave no result", "of": {"calculation": "small strains"}, "method": {"name": "small strains, for the crystal as relaxed in r²SCAN", "program": "The DFT code for the ground state"}, "caution": "The crystal's structure or ground state is in some doubt; see the notes after the results.", "structure": {"cell": {"a": 4.906, "b": 4.934, "c": 9.764}, "sites": [["V", "2i", 0.2676, 0, 0], ["V", "2j", 0.2528, 0, 0.5], ["V", "2r", 0, 0.5, 0.1205], ["V", "2r", 0, 0.5, 0.3727], ["V", "4v", 0.5, 0.2556, 0.243], ["Al", "1f", 0.5, 0.5, 0], ["Sn", "2q", 0, 0, 0.2491], ["Sb", "1h", 0.5, 0.5, 0.5]], "relaxed_in": "r²SCAN", "starting_structure": "a calculated one, made by putting other elements into a structure from the Materials Project or the Crystallography Open Database and relaxing it with the learned potential PET-OMat"}, "ground_state": {"method": "r²SCAN", "program": "dft", "energy_above_hull_meV_per_atom": 49, "magnetic_order": "antiferromagnetic"}, "notes_on_the_results": {"notes": ["A strained cell's electrons did not reach self-consistency.", "The remaining notes are on the crystal's structure and ground state.", "DFT often gives a metal weak moments that the real one lacks, so this one's may not be real.", "In its magnetic order, a distortion strains the crystal by up to 0.4% and shifts atoms by up to 0.05 Å, which is averaged out in the structure that is given."]}, "run_times": {"this_calculation": ["r²SCAN relaxation in a fixed cell for the elastic constants, 8 runs (16 atoms, 600 k-points, spin-polarised): from 2.1 min (7 steps) to 9.2 min (8 steps) on 16 vCPUs (Intel Xeon), summing to 48 min.", "r²SCAN relaxation in a fixed cell for the elastic constants, with its SCF unconverged, 7 runs (16 atoms, 600 k-points, spin-polarised): from 35 min to 2.2 h (3 steps) on 16 vCPUs (Intel Xeon), summing to 8.7 h.", "Together these used 152 vCPU-hours."]}}